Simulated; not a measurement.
{"formula": "Er2SiO5", "space_group": "C2/c", "property": "lattice thermal conductivity", "of": {"temperature_K": 300}, "method": {"name": "the phonons' Boltzmann equation with three-phonon, four-phonon and isotope scattering, and wave-like tunnelling between branches, on forces from r²SCAN", "program": "Our DFT code, phono3py 4.13 and FourPhonon 1.3, with our own scripts for the force constants", "known_error": "In our test of r²SCAN near 300 K on 44 crystals that are bonded in three dimensions, it lay typically 13% above single crystals' measured values and 50% above polycrystals', and one in ten was off by a factor of 2."}, "notes": ["The crystal is taken as perfectly ordered, and any mixing of its elements on one kind of site, as in a solid solution, would usually lower the conductivity, and greatly if their masses differ widely.", "The conductivity is a mean over directions, for the perfect lattice as it is at 0 K, whether or not that survives to this temperature.", "The force constants were fitted to the forces in 70 randomly displaced supercells, with Born charges found by perturbation theory in our DFT code with r²SCAN.", "The strongest bonds set the cubic forces' share, which says little of a loosely held atom.", "The carriers' medians are weighted by the heat that each mode carries, and that of the free path needn't be the product of the other two. These medians follow whichever modes still carry the heat, so more scattering can raise them.", "Branches are counted from the lowest at each wavevector.", "The phonons' mesh has 210 wavevectors, and a listed mode's share of the heat is that of all its equivalent wavevectors together. The modes nearest Γ also stand for the longer waves that the mesh misses, so their shares, and those of the lowest frequencies, depend on the mesh.", "Tunnelling between branches is in the conductivity, and is left out of the shares of the heat and of the medians.", "The 4f levels of Er, which scatter phonons and hold heat in a real crystal, are left out.", "An element's sites are numbered in the order in which the structure lists them.", "Wavevectors q are in the reciprocal axes of the conventional cell.", "Our tests of these vibrations against measurement had no crystal with a partly filled 4f shell in the core.", "The remaining notes are on the crystal's structure and ground state.", "Er is calculated as trivalent, with its 4f electrons held in the core, so their moment and levels are left out. Its PAW file is pslibrary's, regenerated with an added f projector that was set by agreement with VASP.", "The gap in r²SCAN is usually too narrow, but the 4f levels that are left out, above all Pr's and Tb's, can really lie inside a wide gap, and make the real one narrower still."], "structure": {"cell": {"a": 14.332, "b": 6.659, "c": 10.281, "beta": 122.24}, "sites": [["Er", "8f", 0.0365, 0.244, 0.465], ["Er", "8f", 0.1405, 0.1255, 0.835], ["Si", "8f", 0.1819, 0.4083, 0.3079], ["O", "8f", 0.0182, 0.0968, 0.8983], ["O", "8f", 0.0888, 0.4982, 0.1404], ["O", "8f", 0.1188, 0.2102, 0.3206], ["O", "8f", 0.2012, 0.4318, 0.9396], ["O", "8f", 0.2025, 0.1478, 0.675]], "relaxed_in": "r²SCAN", "starting_structure": "a calculated one from the Materials Project"}, "values": {"conductivity_W_per_m_K": 3.7, "conductivity_by_axis_W_per_m_K": {"a": 3.6, "b": 3.9, "c": 3.7}, "principal_conductivities_W_per_m_K": [3.4, 3.8, 3.9], "isotopically_pure_conductivity_W_per_m_K": 3.7, "conductivity_in_100_nm_grains_W_per_m_K": 2.5, "conductivity_by_axis_within_one_100_nm_grain_W_per_m_K": {"a": 2.3, "b": 2.8, "c": 2.4}, "frequency_below_which_heat_is_carried_in_100_nm_grains_cm-1": {"50%": 58, "90%": 186}, "percent_of_heat_by_the_lowest_three_branches_in_100_nm_grains": 59, "lattice_thermal_diffusivity_mm2_per_s": 1.6, "isochoric_heat_capacity_MJ_per_m3_K": 2.31, "heat_carriers": {"median_free_path_nm": 34, "median_speed_km_per_s": 2.5, "median_lifetime_ps": 13, "percent_of_heat_capacity_that_carries_half_the_heat": 0.62}, "frequency_below_which_heat_is_carried_cm-1": {"50%": 47, "90%": 143}, "percent_of_heat_by_frequency_cm-1": {"0 to 25": 18, "25 to 50": 36, "50 to 75": 22, "75 to 100": 8, "100 to 125": 3, "125 to 150": 3, "150 to 175": 2, "175 to 200": 1, "200 to 225": 0, "225 to 250": 1, "over 250": 5}, "percent_of_heat_by_branch": {"1": 30, "2": 31, "3": 12, "4": 5, "5": 2, "6": 1, "7 to 96": 20}, "modes_that_carry_the_most_heat": [{"branch": 2, "at": "q = (0, 0, 1/5)", "equivalent_wavevectors": 2, "frequency_cm-1": 25, "speed_km_per_s": 3.7, "lifetime_ps": 74, "percent_of_heat": 5.3}, {"branch": 1, "at": "q = (0, 1/7, 1/5)", "equivalent_wavevectors": 4, "frequency_cm-1": 30, "speed_km_per_s": 3.3, "lifetime_ps": 43, "percent_of_heat": 4.2}, {"branch": 2, "at": "q = (1/3, 0, −1/5)", "equivalent_wavevectors": 2, "frequency_cm-1": 24, "speed_km_per_s": 3.0, "lifetime_ps": 78, "percent_of_heat": 3.8}, {"branch": 2, "at": "q = (0, 1/7, 0)", "equivalent_wavevectors": 2, "frequency_cm-1": 23, "speed_km_per_s": 3.1, "lifetime_ps": 68, "percent_of_heat": 3.3}, {"branch": 1, "at": "q = (1/3, 0, 0)", "equivalent_wavevectors": 2, "frequency_cm-1": 28, "speed_km_per_s": 2.9, "lifetime_ps": 69, "percent_of_heat": 3.1}, {"branch": 2, "at": "q = (1/3, 1/7, −1/5)", "equivalent_wavevectors": 4, "frequency_cm-1": 35, "speed_km_per_s": 2.9, "lifetime_ps": 29, "percent_of_heat": 2.3}, {"branch": 1, "at": "q = (1/3, 1/7, −1/5)", "equivalent_wavevectors": 4, "frequency_cm-1": 32, "speed_km_per_s": 2.9, "lifetime_ps": 31, "percent_of_heat": 2.3}, {"branch": 1, "at": "q = (1/3, 0, −1/5)", "equivalent_wavevectors": 2, "frequency_cm-1": 20, "speed_km_per_s": 2.2, "lifetime_ps": 78, "percent_of_heat": 2.1}], "heat_capacity_weighted_anharmonic_linewidth_percent_of_frequency": 1.8, "cubic_forces_at_classical_thermal_displacements_percent_of_harmonic": 14, "four_phonon_percent_of_heat_carrying_phonons_scattering": 8, "tunnelling_percent_of_conductivity": 10}, "measured": ["Measured: thermal conductivity 2.7 W/(m K) (polycrystal, 295 K, approximate measured value quoted from Tian 2016).", "Measured: thermal conductivity 1.3 W/(m K) (polycrystal, 295 K, hot disk)."], "ground_state": {"method": "r²SCAN", "program": "our DFT code", "energy_above_hull_meV_per_atom": 0, "magnetic_order_without_4f_moments": "none"}, "notes_on_the_results": {"notes": ["The direction of the lowest principal value lies 21° from the normal to b and c.", "The conductivity would be 7% higher without four-phonon scattering, and unchanged in the relaxation-time approximation.", "Our own correction for the longest sound waves, which phono3py's mesh samples poorly, gives 16% of the conductivity.", "The grains' walls are taken to scatter every phonon. The conductivity in grains includes 0.38 W/(m K) of tunnelling, which was calculated again with the walls' scattering added to the modes' widths. The values by axis within one grain include tunnelling.", "Tunnelling isn't calculated again for the mean values without four-phonon scattering and with one isotope of each element, but is held at 0.38 W/(m K).", "By the fitted force constants, the lowest optical mode at Γ is 49 cm⁻¹, with 76% of its kinetic energy on Er (59% on Er2 and 17% on Er1) and 21% on O (13% on O4); and the lowest mode of the waves that double the cell, at q = (1, 0, 1/2), is 40 cm⁻¹, moving the atoms mostly along b, with 79% of its kinetic energy on Er (56% on Er2 and 23% on Er1) and 17% on O. A mode can be low because its atoms are heavy, so these shares needn't show which atom is held most loosely.", "A separate calculation of its harmonic spectrum, by frozen waves, found no imaginary mode at its own wavevectors."]}, "run_times": {"this_property": ["Drawing of randomly displaced supercells: 5 s on 4 vCPUs (AMD EPYC).", "Our DFT code, r²SCAN single point, 72 runs: from 9 s (128 atoms, 2 k-points) to 50 s (160 atoms, 6 k-points) on 16 vCPUs, summing to 22 min.", "Our DFT code, r²SCAN single point, 2 runs (96 atoms, 2 k-points): 23 to 24 s each on 4 vCPUs (AMD EPYC).", "Our DFT code, r²SCAN DFPT permittivity and Born charges with their ground state (32 atoms, 30 k-points): 3.3 min on 16 vCPUs (AMD EPYC).", "phono3py and FourPhonon, phonon Boltzmann transport with three-phonon scattering and randomly sampled four-phonon processes, after a fit of force constants to given forces (32 atoms, 210 three-phonon q-points): 13 min on 16 vCPUs (AMD EPYC).", "Together these used 10 vCPU-hours."]}}